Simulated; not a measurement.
{"formula": "Y3VO6", "space_group": "R-3", "property": "lattice thermal conductivity", "of": {"temperature_K": 600}, "method": {"name": "the phonons' Boltzmann equation with three-phonon, four-phonon and isotope scattering but none by spins, and wave-like tunnelling between branches, on forces from r²SCAN+U", "program": "The DFT code, phono3py 4.13 and FourPhonon 1.3, with our own scripts for the force constants", "known_error": "In our test of r²SCAN near 300 K on 7 crystals with such strongly damped phonons, it was typically a factor of 1.4 from the measured value, and mostly too low. None of those was a metal or a magnet, or held hydrogen."}, "notes": ["The crystal is taken as perfectly ordered, and any mixing of its elements on one kind of site, as in a solid solution, would usually lower the conductivity, and greatly if their masses differ widely.", "The conductivity is a mean over directions, for the perfect lattice as it is at 0 K, whether or not that survives to this temperature.", "The force constants were fitted to the forces in 70 randomly displaced supercells, with Born charges found by perturbation theory with PBEsol+U, on the crystal as relaxed in that, with a U of 2.4 eV on V.", "The forces are those of the ferromagnetic state that was calculated, at 0 K. Heat that the spins carry is left out, and so is their scattering of phonons. That scattering would lower the lattice's part, above all where the spins are disordered. In our test at 300 K, MnF₂, MnO and MnTe, and NiO and Fe₂O₃ with a U, came out at 0.7 to 1.4 times their measured conductivities, but Cr₂O₃ at 3.4 times.", "The strongest bonds set the cubic forces' share, which says little of a loosely held atom.", "The carriers' medians are weighted by the heat that each mode carries, and that of the free path needn't be the product of the other two. These medians follow whichever modes still carry the heat, so more scattering can raise them.", "Branches are counted from the lowest at each wavevector.", "The phonons' mesh has 375 wavevectors, and a listed mode's share of the heat is that of all its equivalent wavevectors together. The modes nearest Γ also stand for the longer waves that the mesh misses, so their shares, and those of the lowest frequencies, depend on the mesh.", "Tunnelling between branches is in the conductivity, and is left out of the shares of the heat and of the medians.", "The grains' walls are taken to scatter every phonon. The values by axis within one grain have the bulk crystal's tunnelling.", "An element's sites are numbered in the order in which the structure lists them.", "The heat capacity and the diffusivity too are the vibrations' alone.", "Wavevectors q are in the reciprocal axes of the conventional cell.", "The remaining notes are on the crystal's structure and ground state.", "In our tests on oxides, the gap in r²SCAN with a U missed measured ones by 0.5 eV on average, and was about as often too wide as too narrow.", "r²SCAN+U can choose the wrong magnetic order, or give one to a crystal that really has none."], "caution": "Some of these results are doubtful; see the notes after them.", "structure": {"cell": {"a": 9.382, "c": 10.703}, "sites": [["Y", "18f", 0.0426, 0.2679, 0.2019], ["V", "3a", 0, 0, 0], ["V", "3b", 0, 0, 0.5], ["O", "18f", 0.0278, 0.1847, 0.8849], ["O", "18f", 0.028, 0.2038, 0.4027]], "relaxed_in": "r²SCAN+U (U = 1 eV on V)", "starting_structure": "a calculated one from the Alexandria database"}, "values": {"conductivity_W_per_m_K": 2.6, "conductivity_by_axis_W_per_m_K": {"a": 2.7, "b": 2.7, "c": 2.5}, "isotopically_pure_conductivity_W_per_m_K": 2.6, "conductivity_in_100_nm_grains_W_per_m_K": 2.3, "conductivity_by_axis_within_one_100_nm_grain_W_per_m_K": {"a": 2.4, "b": 2.4, "c": 2.1}, "frequency_below_which_heat_is_carried_in_100_nm_grains_cm-1": {"50%": 77, "90%": 215}, "percent_of_heat_by_the_lowest_three_branches_in_100_nm_grains": 65, "lattice_thermal_diffusivity_mm2_per_s": 0.91, "isochoric_heat_capacity_MJ_per_m3_K": 2.87, "heat_carriers": {"median_free_path_nm": 10, "median_speed_km_per_s": 3.2, "median_lifetime_ps": 2.9, "percent_of_heat_capacity_that_carries_half_the_heat": 0.74}, "frequency_below_which_heat_is_carried_cm-1": {"50%": 71, "90%": 201}, "percent_of_heat_by_frequency_cm-1": {"0 to 50": 23, "50 to 100": 45, "100 to 150": 14, "150 to 200": 8, "200 to 250": 3, "250 to 300": 2, "300 to 350": 2, "over 350": 4}, "percent_of_heat_by_branch": {"1": 21, "2": 22, "3": 26, "4": 3, "5": 2, "6": 2, "7 to 60": 22}, "modes_that_carry_the_most_heat": [{"branch": 3, "at": "q = (1/5, 0, 0)", "equivalent_wavevectors": 6, "frequency_cm-1": 58, "speed_km_per_s": 7.0, "lifetime_ps": 4.5, "percent_of_heat": 5.8}, {"branch": 3, "at": "q = (0, 1/5, 1/5)", "equivalent_wavevectors": 6, "frequency_cm-1": 71, "speed_km_per_s": 6.8, "lifetime_ps": 5.6, "percent_of_heat": 5.6}, {"branch": 3, "at": "q = (0, 0, 1/5)", "equivalent_wavevectors": 2, "frequency_cm-1": 38, "speed_km_per_s": 6.1, "lifetime_ps": 16, "percent_of_heat": 4.1}, {"branch": 1, "at": "q = (1/5, 0, 0)", "equivalent_wavevectors": 6, "frequency_cm-1": 26, "speed_km_per_s": 3.2, "lifetime_ps": 13, "percent_of_heat": 3.4}, {"branch": 3, "at": "q = (1/5, 0, 1/5)", "equivalent_wavevectors": 6, "frequency_cm-1": 69, "speed_km_per_s": 6.5, "lifetime_ps": 3.1, "percent_of_heat": 2.9}, {"branch": 2, "at": "q = (1/5, 0, 0)", "equivalent_wavevectors": 6, "frequency_cm-1": 32, "speed_km_per_s": 3.9, "lifetime_ps": 6.6, "percent_of_heat": 2.6}, {"branch": 2, "at": "q = (1/5, 0, 1/5)", "equivalent_wavevectors": 6, "frequency_cm-1": 40, "speed_km_per_s": 4.0, "lifetime_ps": 7.0, "percent_of_heat": 2.4}, {"branch": 2, "at": "q = (1/5, 0, 2/5)", "equivalent_wavevectors": 6, "frequency_cm-1": 56, "speed_km_per_s": 3.6, "lifetime_ps": 8.5, "percent_of_heat": 1.9}], "heat_capacity_weighted_anharmonic_linewidth_percent_of_frequency": 6.1, "cubic_forces_at_classical_thermal_displacements_percent_of_harmonic": 20, "four_phonon_percent_of_heat_carrying_phonons_scattering": 5, "tunnelling_percent_of_conductivity": 32}, "ground_state": {"method": "r²SCAN+U", "program": "dft", "energy_above_hull_meV_per_atom": 22, "magnetic_order": "ferromagnetic", "kind_of_order_is_decided_in_this_method": false}, "notes_on_the_results": {"notes": ["The conductivity would be 4% higher without four-phonon scattering, and unchanged in the relaxation-time approximation.", "Our own correction for the longest sound waves, which phono3py's mesh samples poorly, gives 9% of the conductivity.", "Tunnelling isn't calculated again for the mean values without four-phonon scattering, with one isotope of each element and in grains, but is held at 0.84 W/(m K).", "By the fitted force constants, the lowest optical mode at Γ is 110 cm⁻¹, with 76% of its kinetic energy on Y and 17% on O (11% on O1); and the lowest mode of the waves that double the cell, at q = (1/2, 0, 1/2), is 75 cm⁻¹, with 71% of its kinetic energy on Y and 19% on O (14% on O2).", "At 600 K its phonons are strongly damped. Heat then also shifts their frequencies, which is left out, and can change the value by a third or more.", "A separate calculation of its harmonic spectrum, by frozen waves, found no imaginary mode at its own wavevectors.", "The remaining notes are on the crystal's structure and ground state.", "The magnetic order is undecided, since the lowest states are too close to rank with confidence."]}, "run_times": {"this_property": ["Drawing of randomly displaced supercells: 3 s on 4 vCPUs (Intel Xeon).", "r²SCAN+U single point, 74 runs (spin-polarised): from 50 s (60 atoms, 2×2×2 k-mesh) to 7.7 min (100 atoms, 2×2×2 k-mesh) on 16 vCPUs (AMD EPYC), summing to 2.9 h.", "PBEsol+U single point, 4 runs (20 atoms, spin-polarised): from 8 s (3×3×3 k-mesh, light settings) to 16 s (54 k-points) on 4 vCPUs (AMD EPYC), summing to 48 s.", "PBEsol+U single point (20 atoms, 160 k-points, spin-polarised): 11 s on 16 vCPUs (AMD EPYC).", "PBEsol+U search for the lowest filling of the orbitals, 2 runs (20 atoms, 3×3×3 k-mesh, spin-polarised, light settings): 8 s to 1.9 min each on 4 vCPUs (AMD EPYC).", "PBEsol+U relaxation (20 atoms, 54 k-points, spin-polarised, 5 steps): 16 s on 16 vCPUs (AMD EPYC).", "PBEsol+U single point with band energies, 2 runs (20 atoms, 160 k-points, spin-polarised): 18 s (bands at 56 k-points) and 20 s (bands at 60 k-points) on 16 vCPUs (AMD EPYC).", "PBEsol+U DFPT permittivity and Born charges with their ground state (20 atoms, 54 k-points, spin-polarised): 2.2 min on 16 vCPUs (AMD EPYC).", "phono3py and FourPhonon, phonon Boltzmann transport with three-phonon scattering and randomly sampled four-phonon processes, after a fit of force constants to given forces (20 atoms, 375 three-phonon q-points): 4.6 min on 16 vCPUs (AMD EPYC).", "Together these used 48 vCPU-hours."]}}